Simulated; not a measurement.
{"formula": "FeNi6Pt12", "space_group": "R-3", "property": "relaxed structure and formation energy", "method": {"name": "r²SCAN", "program": "our DFT code", "known_error": "On magnetic metals in our tests, it missed measured formation enthalpies by 0.08 eV per atom and volumes by 2% on average. Its competing phases and elements may have used any of our builds. Put on one zero, their energies agreed within 0.13 meV per atom in nine of ten, but about one magnetic run in fifty ended in another state."}, "notes": ["A learned potential took the relaxation's first steps, and DFT finished it. No distortion of lower symmetry was looked for, except any that an order of spins or orbitals brings, so the crystal may be unstable against one.", "The values with spin–orbit coupling rest on a further run, with no atom moved and the spins started along c. All the others leave it out. In our tests on six compounds, our DFT code and VASP differed by 0.01 eV per atom on average in the coupling's effect on the formation energy.", "The hull is built from a list of measured and predicted phases of these elements, in the same method. Most of those were relaxed by a learned potential and then loosely by DFT, which in a few left the potential's cell as it was.", "In our tests the cohesive energies of 22 transition metals missed by 0.4 eV per atom on average, and a compound carries its elements' errors in proportion.", "The states at the Fermi level are averaged over about 0.1 eV.", "A label such as Pt1 counts that element's sites, in the structure's order.", "The formation energy is relative to ferromagnetic bcc Fe, ferromagnetic fcc Ni and fcc Pt.", "Our list of phases has no other structure of this formula, so none was compared.", "r²SCAN puts the magnetic metals Cr, Fe and Co too low in energy beside many of their compounds, so one that has been made can seem unstable, most of all where that element is among its competing phases. In our tests, the formation energies of CoSb, Co₂P, Zr₂Co, HfCo₂, FeGe, FeSi and Cr₃Si lay about 0.1 to 0.2 eV per atom above measured ones, but those of Pt's alloys with Cr or Fe (CrPt₃, FePt, FePt₃ and Fe₃Pt) lay about as far below.", "r²SCAN can give a metal moments that are too large, or that the real one lacks, and can choose the wrong order."], "structure": {"cell": {"a": 11.732, "c": 6.652}, "sites": [["Fe", "3a", 0, 0, 0], ["Ni", "18f", 0.0358, 0.2837, 0.3327], ["Pt", "18f", 0.0119, 0.14, 0.6665], ["Pt", "18f", 0.0672, 0.5616, 0.6686]], "relaxed_in": "r²SCAN", "before_relaxation": {"source": "a calculated one from the Alexandria database", "space_group": "R-3", "cell": {"a": 11.837, "c": 6.671}, "sites": [["Fe", "3a", 0, 0, 0], ["Ni", "18f", 0.0351, 0.2835, 0.3303], ["Pt", "18f", 0.0133, 0.1406, 0.6661], ["Pt", "18f", 0.068, 0.5607, 0.6703]]}}, "values": {"formation_energy_eV_per_atom": -0.124, "energy_above_hull_meV_per_atom": 49, "cohesive_energy_eV_per_atom": 5.43, "band_gap_eV": 0.0, "states_at_fermi_level_per_eV_per_atom": 0.91, "unenhanced_sommerfeld_coefficient_mJ_per_K2_per_mol_of_atoms": 2.15, "density_g_per_cm3": 17.27, "volume_Å3_per_atom": 13.91, "magnetic_order": "ferromagnetic", "kind_of_order_is_decided_in_this_method": true, "net_moment_μB_per_formula_unit": 12.33, "formation_energy_with_spin_orbit_eV_per_atom": -0.114, "band_gap_with_spin_orbit_eV": 0.0, "states_at_fermi_level_with_spin_orbit_per_eV_per_atom": 1.02, "dimensions_of_bonding": 3, "is_polar": false, "nearest_neighbours_Å": {"Ni–Pt": 2.61, "Fe–Pt": 2.72}, "neighbours": {"Fe": "12 Pt at 2.72 Å [cuboctahedron]", "Ni": "9 Pt at 2.61 to 2.78 Å and 3 Ni (2 at 2.68 and 1 at 2.69 Å) [cuboctahedron]", "Pt1": "4 Ni at 2.61 to 2.78 Å, 7 Pt at 2.67 to 2.76 Å and 1 Fe at 2.72 Å [cuboctahedron]", "Pt2": "5 Ni at 2.64 to 2.72 Å, 6 Pt at 2.67 to 2.76 Å and 1 Fe at 2.72 Å [cuboctahedron]"}, "shortest_distances_of_other_pairs_Å": {"Fe–Ni": 3.84}, "lowest_mixture_of_other_formulas": [{"formula": "FeNi2Pt6", "space_group": "Fmmm", "share_of_atoms": 0.474, "formation_energy_eV_per_atom": -0.224, "structure_is_by_analogy": true}, {"formula": "NiPt2", "space_group": "I4/mmm", "share_of_atoms": 0.316, "formation_energy_eV_per_atom": -0.125, "structure_is_from": "Alexandria"}, {"formula": "NiPt", "space_group": "P4/mmm", "share_of_atoms": 0.21, "formation_energy_eV_per_atom": -0.132, "structure_is_from": "the Materials Project"}], "energy_above_that_mixture_meV_per_atom": 49}, "run_times": {"relaxation_and_ground_state": ["The learned potential PET-OMat, first guess at the structure, which DFT may not use (19 atoms): 12 s on 4 vCPUs (AMD EPYC).", "Our DFT code, r²SCAN single point, 2 runs (19 atoms): 34 s (135 k-points, light settings) and 51 s (32 k-points, spin-polarised) on 4 vCPUs (Intel Xeon).", "Our DFT code, r²SCAN single point, 11 runs (spin-polarised): from 18 s (19 atoms, 135 k-points, light settings) to 11 min (76 atoms, 98 k-points) on 16 vCPUs (Intel Xeon), summing to 27 min.", "Our DFT code, r²SCAN relaxation, 3 runs (spin-polarised): from 43 s (19 atoms, 175 k-points, 5 steps) to 10 min (38 atoms, 90 k-points, 6 steps) on 16 vCPUs (Intel Xeon), summing to 19 min.", "Our DFT code, r²SCAN single point with band energies (19 atoms, 392 k-points, bands at 154 k-points, spin-polarised): 2.7 min on 16 vCPUs (Intel Xeon).", "Our DFT code, r²SCAN single point with density of states (19 atoms, 80 k-points, 640-point k-mesh for the density of states, spin-polarised): 57 s on 16 vCPUs (Intel Xeon).", "Our DFT code, r²SCAN+SOC single point with density of states (19 atoms, 80 k-points, 640-point k-mesh for the density of states): 3.8 min on 16 vCPUs (Intel Xeon).", "Together these used 14 vCPU-hours."]}}